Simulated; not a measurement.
{"formula": "MgZrAuZn", "space_group": "F-43m", "property": "Bader charges", "method": {"name": "r²SCAN, with Bader's analysis of the density", "program": "our DFT code", "known_error": "In our tests on over 100 crystals, our DFT code's and VASP's mean charges of an element differed by 0.01 e in the median, and by about 0.3 e at most, in perchlorates, where our DFT code's match a calculation with all the electrons."}, "notes": ["A Bader charge is not an oxidation state: in a salt it's usually smaller, and in an alloy it also counts how the atoms share the space.", "Our own script averages the atoms' charges, and gives any maximum of the density on a bond between two like atoms of a non-metal or metalloid to those atoms.", "Electrons between the atoms, as in an electride, count as an atom's unless the density has a maximum there.", "The values leave out spin–orbit coupling."], "structure": {"cell": {"a": 6.616}, "sites": [["Mg", "4a", 0, 0, 0], ["Zr", "4b", 0.5, 0.5, 0.5], ["Au", "4c", 0.25, 0.25, 0.25], ["Zn", "4d", 0.75, 0.75, 0.75]], "relaxed_in": "r²SCAN", "starting_structure": "a calculated one from the Alexandria database"}, "values": {"mean_charges_e": {"Mg": 1.58, "Zr": 1.51, "Au": -2.17, "Zn": -0.92}, "mean_basin_volumes_Å3": {"Mg": 5.8, "Zr": 15.2, "Au": 30.3, "Zn": 21.1}}, "ground_state": {"method": "r²SCAN", "program": "our DFT code", "energy_above_hull_meV_per_atom": 29, "magnetic_order": "none"}, "run_times": {"this_property": ["Our DFT code, r²SCAN single point with Bader charges (4 atoms, 14×14×14 k-mesh): 10 s on 4 vCPUs (AMD EPYC)."]}}